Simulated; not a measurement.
{"formula": "C11H18N2O2", "space_group": "P-1", "property": "orbital make-up of the electronic states", "method": {"name": "r²SCAN+rVV10, with Löwdin's projections of the states", "program": "our DFT code", "known_error": "In our tests on 61 crystals, our DFT code and VASP agreed within 0.05 eV on a centre and 1 point on a share nine times in ten, but another choice of orbitals often changes a share by 10 to 60% of itself, and typically moves a centre by 0.1 eV, or by 0.3 for an early metal's d and 0.7 for a metal's p."}, "notes": ["Our DFT code projects the states on free atoms' orbitals, made orthogonal by Löwdin's method, and our own script averages over energy, so counts and shares are approximate.", "A shell's centre is the mean energy of the middle 80% of its filled states, over all its element's atoms, and its marks are the means around their 10% and 90% points. Its count includes its share of the bonds, so a formally empty shell has one too.", "Energies are from the valence-band top, and states are counted down to −12 eV. A shell may have gaps between its marks, so its centre is a mean and needn't be a level. Weight in a distant band can pull a mark far out, and the centre too.", "The shares of the highest filled and the lowest empty state are means over any states that are degenerate with them. Those within 0.3 eV can differ, since a flatter band nearby can outweigh that state.", "The rest of the states lies in shells that aren't named, such as most elements' outer s, or in no orbital, as between the atoms.", "The remaining notes are on the crystal's structure and ground state.", "In a crystal of molecules, the gap in r²SCAN+rVV10 was typically 35 to 45% narrower than by G₀W₀ in our tests."], "caution": "Some of these results are doubtful; see the notes after them.", "values": {"filled_shells": {"C 2p": {"electrons_per_atom": 2.8, "centre_eV": -4.29, "lower_mark_eV": -8.6, "upper_mark_eV": -1.7}, "H 1s": {"electrons_per_atom": 0.7, "centre_eV": -4.85, "lower_mark_eV": -10.5, "upper_mark_eV": -1.8}, "O 2p": {"electrons_per_atom": 4.7, "centre_eV": -2.84, "lower_mark_eV": -6.4, "upper_mark_eV": -0.3}, "N 2p": {"electrons_per_atom": 3.9, "centre_eV": -4.96, "lower_mark_eV": -10.0, "upper_mark_eV": -0.4}}, "shares_within_0.3_eV_of_the_valence_band_top_percent": {"O 2p": 57, "N 2p": 19, "C 2p": 17, "H 1s": 3, "the rest": 3}, "shares_within_0.3_eV_of_the_conduction_band_bottom_percent": {"C 2p": 52, "O 2p": 22, "N 2p": 13, "H 1s": 4, "the rest": 10}, "shares_of_the_highest_filled_state_percent": {"O 2p": 55, "N 2p": 21, "C 2p": 17, "H 1s": 4, "the rest": 2}, "shares_of_the_lowest_empty_state_percent": {"C 2p": 50, "O 2p": 21, "N 2p": 13, "H 1s": 5, "the rest": 12}}, "structure": {"cell": {"a": 5.896, "b": 9.643, "c": 9.791, "alpha": 109.31, "beta": 90.18, "gamma": 96.03}, "sites": [["C", "2i", 0.0016, 0.1306, 0.2839], ["C", "2i", 0.0283, 0.7008, 0.1577], ["C", "2i", 0.0427, 0.4751, 0.7005], ["C", "2i", 0.0925, 0.0343, 0.7691], ["C", "2i", 0.1061, 0.8657, 0.2088], ["C", "2i", 0.1327, 0.3498, 0.7395], ["C", "2i", 0.25, 0.9169, 0.3507], ["C", "2i", 0.264, 0.9097, 0.1018], ["C", "2i", 0.2629, 0.1393, 0.294], ["C", "2i", 0.3742, 0.3967, 0.8065], ["C", "2i", 0.3869, 0.2935, 0.3424], ["H", "2i", 0.0319, 0.5704, 0.7983], ["H", "2i", 0.0475, 0.815, 0.7914], ["H", "2i", 0.0555, 0.3289, 0.9496], ["H", "2i", 0.0593, 0.8117, 0.6093], ["H", "2i", 0.1261, 0.5606, 0.3532], ["H", "2i", 0.1387, 0.2566, 0.6388], ["H", "2i", 0.1559, 0.5125, 0.6283], ["H", "2i", 0.1803, 0.6426, 0.142], ["H", "2i", 0.1884, 0.0651, 0.8725], ["H", "2i", 0.2076, 0.0596, 0.6913], ["H", "2i", 0.3286, 0.3581, 0.4476], ["H", "2i", 0.3539, 0.3478, 0.2641], ["H", "2i", 0.3786, 0.4999, 0.8981], ["H", "2i", 0.4513, 0.1067, 0.4699], ["H", "2i", 0.4339, 0.3129, 0.8462], ["H", "2i", 0.4594, 0.1017, 0.0996], ["H", "2i", 0.4294, 0.7106, 0.6488], ["H", "2i", 0.4949, 0.4142, 0.7279], ["O", "2i", 0.3028, 0.8327, 0.4141], ["O", "2i", 0.3183, 0.8211, 0.9865], ["N", "2i", 0.3175, 0.0628, 0.3945], ["N", "2i", 0.3352, 0.0549, 0.1501]], "relaxed_in": "r²SCAN+rVV10", "starting_structure": "a measured one from the Crystallography Open Database"}, "ground_state": {"method": "r²SCAN+rVV10", "program": "our DFT code", "energy_above_hull_meV_per_atom": 93, "magnetic_order": "none"}, "notes_on_the_results": {"notes": ["What a shell has below the lowest energy that is counted, as in the 2s bands of N, O and F, is left out, so its count can be short. That limit may run through a band here, so the marks and centres of H 1s and N 2p may depend on it.", "The remaining notes are on the crystal's structure and ground state.", "Its volume ends 5% smaller than in the measured structure from which it began. The calculation leaves out thermal and zero-point expansion."]}, "run_times": {"this_property": ["Our DFT code, r²SCAN+rVV10 single point with density of states (66 atoms, 45 k-points, 360-point k-mesh for the density of states): 69 s on 16 vCPUs (AMD EPYC)."]}}